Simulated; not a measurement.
{"formula": "TiCoIrZn", "space_group": "F-43m", "property": "altermagnetism and spin splitting", "method": {"name": "r²SCAN", "program": "dft", "known_error": "Its classing of a given order agreed with a second analysis for all 137 antiferromagnets in our tests, so it is as sure as the calculated order and structure."}, "notes": ["The values leave out spin–orbit coupling.", "The remaining notes are on the crystal's structure and ground state.", "r²SCAN can give a metal moments that are too large, or that the real one lacks, and can choose the wrong order."], "caution": "The crystal's structure or ground state is in some doubt; see the notes after the results.", "structure": {"cell": {"a": 5.968}, "sites": [["Ti", "4a", 0, 0, 0], ["Co", "4c", 0.25, 0.25, 0.25], ["Ir", "4d", 0.75, 0.75, 0.75], ["Zn", "4b", 0.5, 0.5, 0.5]], "relaxed_in": "r²SCAN", "starting_structure": "a calculated one from the Open Quantum Materials Database"}, "values": {"is_altermagnet": false, "largest_spin_moment_within_a_sphere_μB": 1.14}, "ground_state": {"method": "r²SCAN", "program": "dft", "energy_above_hull_meV_per_atom": 0, "magnetic_order": "antiferromagnetic"}, "notes_on_the_results": {"notes": ["In the calculated order, spins are opposed in 2/3 of the Co–Co pairs at 4.22 Å and in 1/3 at 5.97 Å. The real crystal's pattern can be another.", "It isn't an altermagnet, since a translation takes one spin's atoms to the other's, which makes the two spins' bands the same at every k-point. None of the orders that were searched is one.", "The remaining notes are on the crystal's structure and ground state.", "In its magnetic order, a distortion strains the crystal by up to 0.7%, which is averaged out in the structure that is given."]}}